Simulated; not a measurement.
{"formula": "YAg2IO6", "space_group": "R-3", "property": "refractive index and optical absorption", "method": {"name": "r²SCAN by independent particles, moved to HSE06's gap, without excitons, local fields, phonons or spin–orbit coupling", "program": "dft", "known_error": "In our tests on 54 crystals with direct gaps over 1.2 eV, it missed the refractive index measured below the gap by 3% on average, while Abbe numbers were about a quarter too high, and absorption near the edge was often only half the measured."}, "notes": ["If p, d or f levels of I form a band edge, spin–orbit coupling mixes them, which can brighten a weak or forbidden transition, though not one that parity forbids, and can shrink the spread between polarisations.", "The onsets share the error of HSE06's gap. In our tests on 80 compounds of Cu or Ag, HSE06 missed the measured gap by 0.35 eV on average, and was usually too narrow.", "The remaining notes are on the crystal's structure and ground state.", "r²SCAN puts Cu's and Ag's filled d levels too high, so such a compound's gap is typically 0.8 to 1.5 eV too narrow, and can close."], "caution": "Some of these results are doubtful; see the notes after them.", "structure": {"cell": {"a": 5.653, "c": 14.097}, "sites": [["Ag", "6c", 0, 0, 0.2497], ["Y", "3a", 0, 0, 0], ["I", "3b", 0, 0, 0.5], ["O", "18f", 0.0349, 0.4313, 0.2436]], "relaxed_in": "r²SCAN", "starting_structure": "a guess, made by putting other elements into another crystal's structure, and relaxing or resizing it with learned potentials"}, "values": {"refractive_index_at_long_wavelengths": 2.01, "electronic_permittivity": 4.06, "refractive_index_at_589_nm": 2.06, "refractive_index_at_589_nm_by_polarisation": {"across c": 2.07, "along c": 2.03}, "birefringence_at_long_wavelengths": 0.037, "birefringence_at_589_nm": 0.044, "abbe_number": 30, "onset_of_direct_absorption_at_1_per_μm_eV": 3.69, "onset_above_band_gap_eV": 0.74, "onset_of_direct_absorption_at_10_per_μm_eV": 4.5, "direct_absorption_at_589_nm_per_μm": 0, "efficiency_of_an_ideal_solar_cell_0.5_μm_thick_by_direct_absorption_percent": 0.6}, "ground_state": {"method": "r²SCAN", "program": "dft", "energy_above_hull_meV_per_atom": 8, "magnetic_order": "none"}, "notes_on_the_results": {"notes": ["Every transition is moved up by 1.16 eV, which makes the least direct gap 2.98 eV, as in HSE06. The band gap in HSE06 is 2.95 eV, and without phonons nothing is absorbed between the two.", "The transition across r²SCAN's least direct gap, at Γ, is forbidden or nearly so: its Kane energy 2|p|²/m is under 0.01 eV. The first transition at that point whose mean Kane energy is 1 eV or more lies 0.68 eV higher.", "Direct absorption that is under 1 per μm, but can still matter in a thick piece, begins at the least direct gap of 2.98 eV.", "Some polarisation reaches 1 per μm at 3.67 eV, and at 3.86 eV all of them do, a spread of 0.19 eV. By axis, it is first reached at 3.67 eV across c and 3.86 eV along c.", "Up to 10 eV, the mean ε₂, smoothed by 0.1 eV, has peaks of 1.5 at 4.7 eV, 3.7 at 7.0 eV and 4.8 at 9.3 eV.", "Sunlight (AM1.5G) offers 2.1 mA/cm² above the band gap of 2.95 eV, of which a film 500 nm thick on a mirror, with no reflection at its front, absorbs 0.2. With only the radiative loss of a perfect absorber with that gap, a film's efficiency would be 0.6%.", "Spin–orbit coupling, which is left out, narrows the least direct gap by 0.08 eV, and may move the onsets by as much."]}, "run_times": {"this_property": ["HSE06 single point (10 atoms, 4×4×4 k-mesh): 17 s on 16 vCPUs (Intel Xeon).", "r²SCAN single point with independent-particle optics (10 atoms, 5×5×5 k-mesh, 86 bands, k·p interpolation between the k-points): 48 s on 4 vCPUs (Intel Xeon).", "r²SCAN single point with independent-particle optics (10 atoms, 5×5×5 k-mesh, 1 k-point for the optics, 20 empty bands): 19 s on 4 vCPUs (Intel Xeon).", "Together these used 9.0 vCPU-minutes."]}}